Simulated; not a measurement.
{"formula": "BaCuIrO5", "space_group": "P-1", "property": "band gap", "method": {"name": "HSE06, without phonons or spin–orbit coupling", "program": "dft", "known_error": "In our tests on 44 magnetic insulators of 3d metals, HSE06 missed the measured gap, mostly an edge of absorption, by 0.7 eV on average, and was usually too wide."}, "notes": ["The least direct gap is taken within one spin.", "HSE06's band edges were sought on its k-mesh, at points where the ground state's bands lie at or near their edges, and where its own levels pointed to a narrower gap. So a place that symmetry doesn't fix is usually taken from those bands, and is only rough.", "HSE06 with spin–orbit coupling isn't set up here for magnets.", "Spin–orbit coupling, which is left out, may change this gap.", "An atomic sphere holds only a third to three quarters of a 4d or 5d ion's spin.", "Coordinates of k are in the reciprocal axes of the conventional cell.", "The remaining notes are on the crystal's structure and ground state.", "r²SCAN binds monovalent Cu in oxides too weakly against divalent Cu and the metal, by about 0.1 eV for each Cu atom in our test against measurement. So it makes Cu₂O unstable against CuO and Cu, though the real one is stable.", "Without a U, r²SCAN can turn an insulating oxide or halide with moments into a metal.", "The magnetic orders were compared without spin–orbit coupling, which is strong on Ir, and can change which is lowest.", "r²SCAN can give a metal moments that are too large, or that the real one lacks, and can choose the wrong order."], "caution": "Some of these results are doubtful; see the notes after them.", "structure": {"cell": {"a": 5.619, "b": 6.037, "c": 7.239, "alpha": 110.92, "beta": 96.46, "gamma": 109.18}, "sites": [["Ba", "2i", 0.3612, 0.6935, 0.1744], ["Cu", "2i", 0.2666, 0.6449, 0.6576], ["Ir", "1a", 0, 0, 0], ["Ir", "1b", 0, 0, 0.5], ["O", "2i", 0.0375, 0.1548, 0.7982], ["O", "2i", 0.0638, 0.6973, 0.8457], ["O", "2i", 0.2595, 0.8713, 0.5445], ["O", "2i", 0.2666, 0.3181, 0.5518], ["O", "2i", 0.3617, 0.1866, 0.1145]], "relaxed_in": "r²SCAN", "starting_structure": "a calculated one from the Alexandria database"}, "values": {"band_gap_eV": 0.86, "gap_type": "between opposite spins", "valence_top_at": "zone-boundary point k = (0.5, −0.5, 0.5)", "conduction_bottom_at": "zone-boundary point k = (0, 0.5, 0)", "least_direct_gap_eV": 1.29, "least_direct_gap_at": "near k = (0.01, 0.5, −0.4)", "band_gap_with_spin_orbit_eV": null, "sizes_of_the_largest_moments_within_atomic_spheres_μB": {"Ir": 1.1, "Cu": 0.64, "O": 0.22}}, "ground_state": {"method": "r²SCAN", "program": "dft", "energy_above_hull_meV_per_atom": 70, "band_gap_eV": 0.0, "band_gap_with_spin_orbit_eV": 0.0, "magnetic_order": "ferrimagnetic"}, "notes_on_the_results": {"notes": ["The valence top is in the minority spin, and the conduction bottom in the other.", "HSE06's run for the gap ends with other moments than the ground state's: the net moment per formula unit goes from 0.41 to 0.00 μB.", "HSE06 can hold up moments and open a false gap in a compound of a 4d or 5d metal that is really a metal, as many ruthenates and molybdates are.", "The structure was relaxed as a metal's, since r²SCAN leaves it no gap.", "The remaining notes are on the crystal's structure and ground state.", "The crystal's relaxation moved far from the starting structure.", "The crystal's relaxation began in space group C2/c with 16 atoms in the primitive cell, and didn't keep that symmetry.", "Against the structure on which the magnetic orders were first compared, the lowest one's relaxation strains the crystal by up to 8.8% and shifts atoms by up to 0.65 Å.", "Spin–orbit coupling takes the ground state's density of states at the Fermi level from 0.28 to 0.36 per eV per atom."]}, "run_times": {"this_property": ["HSE06 single point with band energies, 2 runs (16 atoms, 80 k-points, spin-polarised): 2.5 min (bands at 8 k-points) and 2.8 min (bands at 14 k-points) on 16 vCPUs (AMD EPYC).", "PBEsol+U single point, 7 runs (16 atoms, 18 k-points, spin-polarised): 11 to 14 s each on 4 vCPUs (AMD EPYC), summing to 86 s.", "PBEsol+U search for the lowest filling of the orbitals (16 atoms, 18 k-points, spin-polarised, light settings): 26 s on 4 vCPUs (AMD EPYC).", "HSE06 single point with band energies (16 atoms, 80 k-points, bands at 8 k-points, spin-polarised): 8.6 min on 16 vCPUs (AMD EPYC).", "Together these used 3.8 vCPU-hours."]}}